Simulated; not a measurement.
{"formula": "CsPbTa6Cl18", "space_group": "P-31c", "property": "Bader charges", "method": {"name": "r²SCAN, with Bader's analysis of the density", "program": "our DFT code", "known_error": "In our tests on over 100 crystals, our DFT code's and VASP's mean charges of an element differed by 0.01 e in the median, and by about 0.3 e at most, in perchlorates, where our DFT code's match a calculation with all the electrons."}, "notes": ["Sites are numbered by element in the order of the structure's list, and are given only where an element's atoms differ by 0.05 e or more.", "A Bader charge is not an oxidation state: in a salt it's usually smaller, and in an alloy it also counts how the atoms share the space.", "Our own script averages the atoms' charges, and gives any maximum of the density on a bond between two like atoms of a non-metal or metalloid to those atoms.", "The values leave out spin–orbit coupling.", "The remaining notes are on the crystal's structure and ground state.", "Without spin–orbit coupling, the gap in r²SCAN of a compound of Pb, Bi or Po can be far wider than the real one, as it is in PbTe and Bi₂Te₃.", "r²SCAN can choose the wrong magnetic order, or give one to a crystal that really has none."], "caution": "The crystal's structure or ground state is in some doubt; see the notes after the results.", "structure": {"cell": {"a": 9.378, "c": 17.429}, "sites": [["Cs", "2c", "1/3", "2/3", 0.25], ["Pb", "2d", "2/3", "1/3", 0.25], ["Ta", "12i", 0.0281, 0.1923, 0.5684], ["Cl", "12i", 0.0322, 0.2252, 0.3398], ["Cl", "12i", 0.0576, 0.4305, 0.6554], ["Cl", "12i", 0.1591, 0.4172, 0]], "relaxed_in": "r²SCAN", "starting_structure": "a measured one from the Crystallography Open Database"}, "values": {"mean_charges_e": {"Cs": 0.91, "Pb": 1.37, "Ta": 1.51, "Cl": -0.63}, "charges_of_unlike_sites_e": {"Cl1": -0.61, "Cl2": -0.69, "Cl3": -0.59}, "mean_basin_volumes_Å3": {"Cs": 40.6, "Pb": 25.1, "Ta": 13.7, "Cl": 28.2}}, "ground_state": {"method": "r²SCAN", "program": "our DFT code", "energy_above_hull_meV_per_atom": 0, "magnetic_order": "ferromagnetic", "kind_of_order_is_decided_in_this_method": false}, "notes_on_the_results": {"notes": ["The remaining notes are on the crystal's structure and ground state.", "The magnetic order is undecided, since the lowest states are too close to rank with confidence.", "The ground state's band edges weren't searched for again with spin–orbit coupling, so its gap with that may be too wide."]}, "run_times": {"this_property": ["Our DFT code, r²SCAN single point with Bader charges (52 atoms, 75 k-points, spin-polarised): 2.3 min on 16 vCPUs (AMD EPYC)."]}}